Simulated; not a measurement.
{"series": "Capture at the (+1/0) level of Bi on a cation's site, in several hosts", "what_changes": "the host", "about": "These values are gathered from the members' own records, and the series may have further members that aren't given here. A pair of members is compared in the methods that have both. The methods disagree on it if two put it in opposite orders, each by more than any stated margin, and it's otherwise too close to tell if one is within that margin. Signs are counted likewise. A percentage is null where the mean size is within the margin. Agreement between methods doesn't show that they're right.", "quantities": [{"quantity": "the level above the valence band, in eV", "methods_and_checks": ["DFT, in supercells of 120 to 224 sites, with the screened hybrid HSE06, r²SCAN with 1/ε∞ of exact exchange (DD-r²SCAN), the middle-range hybrid HISS and plain r²SCAN. Each has its own band edges and its own curves, along the line between the two charges' minima. A small v is a vacancy. HSE06's levels passed their lab check, missing 55 measured ones, mostly in Si, Ge and GaN, by 0.13 eV on average (10% of the gap), while HISS's and r²SCAN's failed it. HSE06's differences within a host missed by 0.14 eV, nearly their own mean size, its only three in oxides were about 0.4 eV too shallow, and no gate oxide or silicon nitride was checked."], "members": [{"member": "Bi_Ga in zinc-blende GaAs", "HSE06": 0.77, "DD-r²SCAN": 0.76}, {"member": "Bi_In in zinc-blende InP", "HSE06": 0.75, "DD-r²SCAN": 0.77, "HISS": 0.95, "r²SCAN": 0.51}, {"member": "Bi_B in zinc-blende BAs", "note": "Its own record has further notes.", "HSE06": 1.08, "HISS": 1.37, "r²SCAN": 0.76}, {"member": "Bi_Zn in zinc-blende ZnTe", "note": "Its own record has further notes.", "HSE06": 1.54, "DD-r²SCAN": 1.57, "HISS": 1.68, "r²SCAN": 1.26}, {"member": "Bi_In in bixbyite In₂O₃", "note": "It lies on site 2 of In's 2 kinds (6 O at a mean 2.19 Å in the crystal).", "HSE06": 1.75, "DD-r²SCAN": 2.21, "HISS": 2.15, "r²SCAN": 1.12}, {"member": "Bi_Sn in rutile SnO₂", "HSE06": 2.37, "DD-r²SCAN": 2.94, "HISS": 3.06, "r²SCAN": 1.49}, {"member": "Bi_Ti in anatase TiO₂", "note": "0 is never the stable charge.", "HSE06": 2.93, "DD-r²SCAN": 3.09, "HISS": 3.62, "r²SCAN": 2.12}, {"member": "Bi_Ga in β-Ga₂O₃", "note": "It lies on site 2 of Ga's 2 kinds (6 O at a mean 2.00 Å in the crystal).", "HSE06": 2.09, "DD-r²SCAN": 2.76, "HISS": 2.64}, {"member": "Bi_La in hexagonal La₂O₃", "note": "+1 is never the stable charge. Its own record has further notes.", "HSE06": 0.85, "r²SCAN": 0.34}, {"member": "Bi_Zr in monoclinic ZrO₂", "note": "0 is never the stable charge.", "DD-r²SCAN": 2.49, "HISS": 2.7, "r²SCAN": 1.4}, {"member": "Bi_Al in rhombohedral LaAlO₃", "note": "+1 is never the stable charge.", "HSE06": 2.82, "DD-r²SCAN": 3.37, "HISS": 3.43, "r²SCAN": 2.16}, {"member": "Bi_Y in bixbyite Y₂O₃", "note": "It lies on site 1 of Y's 2 kinds (6 O at a mean 2.28 Å in the crystal). +1 is never the stable charge.", "HSE06": 1.65, "DD-r²SCAN": 2.34, "HISS": 2.15, "r²SCAN": 1.01}, {"member": "Bi_Hf in monoclinic HfO₂", "note": "0 is never the stable charge.", "HSE06": 2.14, "DD-r²SCAN": 2.57, "HISS": 2.73, "r²SCAN": 1.38}, {"member": "Bi_Si in β-Si₃N₄", "note": "0 is never the stable charge.", "HSE06": 2.16, "DD-r²SCAN": 2.67, "HISS": 2.75, "r²SCAN": 1.44}, {"member": "Bi_Si in orthorhombic Si₂N₂O", "HSE06": 1.9, "DD-r²SCAN": 2.72, "HISS": 2.49, "r²SCAN": 1.15}, {"member": "Bi_Hf in hafnon, HfSiO₄", "HSE06": 1.87, "DD-r²SCAN": 2.55, "HISS": 2.45, "r²SCAN": 1.12}, {"member": "Bi_Si in α-quartz SiO₂", "note": "Its own record has further notes.", "HSE06": 2.16, "DD-r²SCAN": 3.78, "HISS": 2.89}, {"member": "Bi_Al in α-Al₂O₃", "HSE06": 2.78, "DD-r²SCAN": 3.8, "HISS": 3.33, "r²SCAN": 2.06}]}, {"quantity": "the mean of the two charges' relaxation energies, in eV", "methods_and_checks": ["DFT, in supercells of 120 to 224 sites, with the screened hybrid HSE06, r²SCAN with 1/ε∞ of exact exchange (DD-r²SCAN), the middle-range hybrid HISS and plain r²SCAN. Each has its own band edges and its own curves, along the line between the two charges' minima. A small v is a vacancy. These missed their lab check: 20 in HSE06, mostly in GaN, were too large by 0.17 eV on average (53% of their mean), as an offset and not a factor, though changes within a host were good to 28%."], "members": [{"member": "Bi_Ga in zinc-blende GaAs"}, {"member": "Bi_In in zinc-blende InP", "HSE06": 0.15, "DD-r²SCAN": 0.15, "HISS": 0.17}, {"member": "Bi_B in zinc-blende BAs", "note": "Its own record has further notes.", "HSE06": 0.17, "DD-r²SCAN": 0.15, "r²SCAN": 0.09}, {"member": "Bi_Zn in zinc-blende ZnTe", "note": "Its own record has further notes.", "HSE06": 0.7, "HISS": 0.74, "r²SCAN": 0.66}, {"member": "Bi_In in bixbyite In₂O₃", "note": "It lies on site 2 of In's 2 kinds (6 O at a mean 2.19 Å in the crystal).", "HSE06": 0.75, "HISS": 0.91, "r²SCAN": 0.61}, {"member": "Bi_Sn in rutile SnO₂", "note": "HSE06's, DD-r²SCAN's, HISS's and r²SCAN's rest on an extended curve.", "HSE06": 0.9, "DD-r²SCAN": 1.03, "HISS": 1.14}, {"member": "Bi_Ti in anatase TiO₂", "note": "0 is never the stable charge.", "HSE06": 1.01, "DD-r²SCAN": 1.01, "HISS": 1.14, "r²SCAN": 0.83}, {"member": "Bi_Ga in β-Ga₂O₃", "note": "It lies on site 2 of Ga's 2 kinds (6 O at a mean 2.00 Å in the crystal).", "DD-r²SCAN": 1.05, "HISS": 1.11, "r²SCAN": 0.87}, {"member": "Bi_La in hexagonal La₂O₃", "note": "+1 is never the stable charge. Its own record has further notes. r²SCAN's rests on an extended curve.", "DD-r²SCAN": 0.92, "HISS": 1.02}, {"member": "Bi_Zr in monoclinic ZrO₂", "note": "0 is never the stable charge.", "HSE06": 1.08, "HISS": 1.24}, {"member": "Bi_Al in rhombohedral LaAlO₃", "note": "+1 is never the stable charge.", "HSE06": 1.21, "HISS": 1.35, "r²SCAN": 1.12}, {"member": "Bi_Y in bixbyite Y₂O₃", "note": "It lies on site 1 of Y's 2 kinds (6 O at a mean 2.28 Å in the crystal). +1 is never the stable charge.", "HSE06": 1.03, "DD-r²SCAN": 1.11, "HISS": 1.16, "r²SCAN": 0.91}, {"member": "Bi_Hf in monoclinic HfO₂", "note": "0 is never the stable charge.", "HSE06": 1.1, "DD-r²SCAN": 1.16, "HISS": 1.26}, {"member": "Bi_Si in β-Si₃N₄", "note": "0 is never the stable charge.", "HSE06": 0.88, "DD-r²SCAN": 0.92, "HISS": 0.99, "r²SCAN": 0.8}, {"member": "Bi_Si in orthorhombic Si₂N₂O", "HSE06": 1.17, "DD-r²SCAN": 1.32, "HISS": 1.37}, {"member": "Bi_Hf in hafnon, HfSiO₄", "HSE06": 1.05, "DD-r²SCAN": 1.14, "HISS": 1.2, "r²SCAN": 0.92}, {"member": "Bi_Si in α-quartz SiO₂", "note": "Its own record has further notes.", "DD-r²SCAN": 1.58, "HISS": 1.51}, {"member": "Bi_Al in α-Al₂O₃", "r²SCAN": 1.1}]}, {"quantity": "the classical barrier to capturing an electron, in eV, where the level is in the gap and the curves give one under 2.5", "methods_and_checks": ["DFT, in supercells of 120 to 224 sites, with the screened hybrid HSE06, r²SCAN with 1/ε∞ of exact exchange (DD-r²SCAN), the middle-range hybrid HISS and plain r²SCAN. Each has its own band edges and its own curves, along the line between the two charges' minima. A small v is a vacancy. These missed their lab check: half of 16 in HSE06 were 0.12 to 2.3 eV where the measured activation energy is under 0.09, so a high one doesn't show that the real capture is slow."], "members": [{"member": "Bi_Ga in zinc-blende GaAs"}, {"member": "Bi_In in zinc-blende InP"}, {"member": "Bi_B in zinc-blende BAs", "note": "Its own record has further notes. HSE06's is not found, as the level stops moving."}, {"member": "Bi_Zn in zinc-blende ZnTe", "note": "Its own record has further notes. DD-r²SCAN's and HISS's rest on an extended curve.", "HSE06": 0.0, "DD-r²SCAN": 0.01, "HISS": 0.02, "r²SCAN": 0.01}, {"member": "Bi_In in bixbyite In₂O₃", "note": "It lies on site 2 of In's 2 kinds (6 O at a mean 2.19 Å in the crystal). HSE06's and DD-r²SCAN's rest on an extended curve.", "HSE06": 0.01, "DD-r²SCAN": 0.09, "HISS": 0.07, "r²SCAN": 0.0}, {"member": "Bi_Sn in rutile SnO₂", "note": "HSE06's, DD-r²SCAN's, HISS's and r²SCAN's rest on an extended curve.", "HSE06": 0.04, "DD-r²SCAN": 0.0, "HISS": 0.0, "r²SCAN": 0.07}, {"member": "Bi_Ti in anatase TiO₂", "note": "0 is never the stable charge.", "HSE06": 0.02, "DD-r²SCAN": 0.0, "HISS": 0.02, "r²SCAN": 0.06}, {"member": "Bi_Ga in β-Ga₂O₃", "note": "It lies on site 2 of Ga's 2 kinds (6 O at a mean 2.00 Å in the crystal). HSE06's rests on an extended curve."}, {"member": "Bi_La in hexagonal La₂O₃", "note": "+1 is never the stable charge. Its own record has further notes. HSE06's is over 2.5."}, {"member": "Bi_Zr in monoclinic ZrO₂", "note": "0 is never the stable charge. HSE06's, DD-r²SCAN's and HISS's rest on an extended curve."}, {"member": "Bi_Al in rhombohedral LaAlO₃", "note": "+1 is never the stable charge."}, {"member": "Bi_Y in bixbyite Y₂O₃", "note": "It lies on site 1 of Y's 2 kinds (6 O at a mean 2.28 Å in the crystal). +1 is never the stable charge."}, {"member": "Bi_Hf in monoclinic HfO₂", "note": "0 is never the stable charge."}, {"member": "Bi_Si in β-Si₃N₄", "note": "0 is never the stable charge."}, {"member": "Bi_Si in orthorhombic Si₂N₂O", "note": "HSE06's is over 2.5."}, {"member": "Bi_Hf in hafnon, HfSiO₄", "note": "HSE06's is over 2.5."}, {"member": "Bi_Si in α-quartz SiO₂", "note": "Its own record has further notes. HSE06's is not found, as the level stops moving."}, {"member": "Bi_Al in α-Al₂O₃", "note": "HSE06's is over 2.5."}]}, {"quantity": "the classical barrier to capturing a hole, in eV, where the level is in the gap and the curves give one under 2.5", "methods_and_checks": ["DFT, in supercells of 120 to 224 sites, with the screened hybrid HSE06, r²SCAN with 1/ε∞ of exact exchange (DD-r²SCAN), the middle-range hybrid HISS and plain r²SCAN. Each has its own band edges and its own curves, along the line between the two charges' minima. A small v is a vacancy. These missed their lab check: half of 16 in HSE06 were 0.12 to 2.3 eV where the measured activation energy is under 0.09, so a high one doesn't show that the real capture is slow."], "members": [{"member": "Bi_Ga in zinc-blende GaAs"}, {"member": "Bi_In in zinc-blende InP"}, {"member": "Bi_B in zinc-blende BAs", "note": "Its own record has further notes."}, {"member": "Bi_Zn in zinc-blende ZnTe", "note": "Its own record has further notes. HSE06's is not found, as the level stops moving."}, {"member": "Bi_In in bixbyite In₂O₃", "note": "It lies on site 2 of In's 2 kinds (6 O at a mean 2.19 Å in the crystal).", "HSE06": 0.36}, {"member": "Bi_Sn in rutile SnO₂"}, {"member": "Bi_Ti in anatase TiO₂", "note": "0 is never the stable charge."}, {"member": "Bi_Ga in β-Ga₂O₃", "note": "It lies on site 2 of Ga's 2 kinds (6 O at a mean 2.00 Å in the crystal).", "r²SCAN": 0.08}, {"member": "Bi_La in hexagonal La₂O₃", "note": "+1 is never the stable charge. Its own record has further notes. HSE06's, DD-r²SCAN's, HISS's and r²SCAN's rest on an extended curve.", "HSE06": 0.0, "DD-r²SCAN": 0.08, "HISS": 0.04, "r²SCAN": 0.03}, {"member": "Bi_Zr in monoclinic ZrO₂", "note": "0 is never the stable charge.", "r²SCAN": 0.09}, {"member": "Bi_Al in rhombohedral LaAlO₃", "note": "+1 is never the stable charge."}, {"member": "Bi_Y in bixbyite Y₂O₃", "note": "It lies on site 1 of Y's 2 kinds (6 O at a mean 2.28 Å in the crystal). +1 is never the stable charge. r²SCAN's rests on an extended curve.", "r²SCAN": 0.01}, {"member": "Bi_Hf in monoclinic HfO₂", "note": "0 is never the stable charge.", "r²SCAN": 0.08}, {"member": "Bi_Si in β-Si₃N₄", "note": "0 is never the stable charge."}, {"member": "Bi_Si in orthorhombic Si₂N₂O", "r²SCAN": 0.01}, {"member": "Bi_Hf in hafnon, HfSiO₄", "r²SCAN": 0.02}, {"member": "Bi_Si in α-quartz SiO₂", "note": "Its own record has further notes.", "r²SCAN": 0.0}, {"member": "Bi_Al in α-Al₂O₃"}]}]}